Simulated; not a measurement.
{"formula": "La3Pt4", "space_group": "R-3", "property": "plasma frequency and Fermi velocity", "method": {"name": "r²SCAN", "program": "The DFT code and BoltzTraP2 26.3.1", "known_error": "In our tests on 28 metals, its plasma frequencies missed the measured ones by 13% in the median and were mostly too high, most of all in the magnets Fe and FeSn, at 1.7 and 2.6 times the measured."}, "notes": ["BoltzTraP2 interpolated the bands from 909 irreducible k-points. The sums over the Fermi surface are at 300 K, without spin–orbit coupling. The plasma frequency is Drude's, unscreened. All electrons are taken to have one mean free path λ, which isn't calculated. Correlations that make electrons heavier are left out."], "structure": {"cell": {"a": 13.935, "c": 5.828}, "sites": [["La", "18f", 0.0419, 0.2085, 0.2413], ["Pt", "3a", 0, 0, 0], ["Pt", "3b", 0, 0, 0.5], ["Pt", "18f", 0.0545, 0.4452, 0.3876]], "relaxed_in": "r²SCAN", "starting_structure": "a calculated one from the Materials Project"}, "values": {"plasma_frequency_eV": 2.47, "rms_fermi_velocity_1e5_m_per_s": 3.39, "resistivity_times_mean_free_path_1e-16_ohm_m2": 30.2, "lowest_plasma_frequency_eV": 2.07, "highest_plasma_frequency_eV": 3.12, "resistivity_times_mean_free_path_along_best_axis_1e-16_ohm_m2": 21.1, "resistivity_times_mean_free_path_along_worst_axis_1e-16_ohm_m2": 38.5}, "ground_state": {"method": "r²SCAN", "program": "dft", "energy_above_hull_meV_per_atom": 0, "magnetic_order": "none"}, "notes_on_the_results": {"notes": ["The plasma frequency is 2.07 eV in the ab plane and 3.12 along c, with a root mean square of 2.47.", "The resistivity times λ is 38.5 × 10⁻¹⁶ Ω m² in the ab plane and 21.1 along c, with a harmonic mean of 30.2."]}, "run_times": {"this_property": ["r²SCAN single point with band energies, 8 runs (14 atoms, 175 k-points): from 14 s (bands at 58 k-points) to 44 s (bands at 320 k-points) on 16 vCPUs (AMD EPYC), summing to 4.8 min.", "BoltzTraP2, band interpolation and Boltzmann transport, 4 runs (14 atoms, 6 bands): from 2 s (154 irreducible k-points) to 4 s (909 irreducible k-points) on 4 vCPUs (AMD EPYC), summing to 12 s.", "Together these used 77 vCPU-minutes."]}}